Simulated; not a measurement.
{"formula": "KHfCl14", "space_group": "P1", "property": "effective masses", "method": {"name": "r²SCAN+rVV10 without spin–orbit coupling or phonons, as the bare bands' conductivity masses, averaged over each edge's carriers at 300 K", "program": "The DFT code and BoltzTraP2 26.3.1"}, "notes": ["A carrier's mass is the harmonic mean over directions.", "The distance to the next band is the least at one k-point, among the states within 0.1 eV of the edge.", "A density-of-states mass is that of one band with both spins which would hold as many carriers.", "The moments are held in their order, which a real crystal may have lost at 300 K. Another order, even of nearly the same energy, can halve or double a heavy mass.", "Values are capped at 50 mₑ. A heavier mass is only rough, and the interpolation's noise can make it far too light.", "Coordinates of k are in the reciprocal axes of the conventional cell.", "The remaining notes are on the crystal's structure and ground state.", "DFT overbinds the Cl₃⁻ ion. In our test of the free ion, Cl⁻ and Cl₂ bind by 1.07 eV in CCSD(T), but by 1.50 in r²SCAN and 1.29 in HSE06. So a crystal that holds it can seem more stable than it is, by about that difference for each ion. In our tests on three salts of Br₃⁻ and I₃⁻, which are measured from the solid halogens, r²SCAN and HSE06 differed by under 0.1 eV, against 0.6 to 0.7 for those of F₃⁻.", "r²SCAN+rVV10 can choose the wrong magnetic order, or give one to a crystal that really has none."], "caution": "Some of these results are doubtful; see the notes after them.", "structure": {"cell": {"a": 6.906, "b": 7.599, "c": 10.943, "alpha": 103.46, "beta": 106.79, "gamma": 111.41}, "sites": [["K", "1a", 0, 0, 0], ["Hf", "1a", 0.3498, 0.8123, 0.8291], ["Cl", "1a", 0.1576, 0.8023, 0.2122], ["Cl", "1a", 0.0116, 0.5919, 0.8471], ["Cl", "1a", 0.0111, 0.5193, 0.5786], ["Cl", "1a", 0.0794, 0.5411, 0.4129], ["Cl", "1a", 0.1843, 0.0226, 0.7675], ["Cl", "1a", 0.404, 0.4045, 0.2525], ["Cl", "1a", 0.4138, 0.4707, 0.0818], ["Cl", "1a", 0.4002, 0.3408, 0.5077], ["Cl", "1a", 0.502, 0.5755, 0.869], ["Cl", "1a", 0.4964, 0.1479, 0.5743], ["Cl", "1a", 0.5814, 0.0507, 0.0581], ["Cl", "1a", 0.595, 0.8931, 0.7102], ["Cl", "1a", 0.78, -0.0027, 0.4182], ["Cl", "1a", 0.9013, 0.8646, 0.2842]], "relaxed_in": "r²SCAN+rVV10", "starting_structure": "a calculated one from the Alexandria database"}, "values": {"electron_mass_mₑ": "over 50", "electron_masses_by_direction_mₑ": {"at 14° from c": "over 50", "at 16° from [1−10]": "over 50", "at 18° from the normal to the bc plane": "over 50"}, "electron_density_of_states_mass_mₑ": 13, "effective_density_of_conduction_states_at_300_K_per_cm3": 1.2e+21, "conduction_bottom_at": "zone-boundary point k = (0, 0.5, 0)", "distance_to_the_next_conduction_band_of_its_spin_eV": 2.19, "distance_to_the_conduction_bottom_of_the_other_spin_eV": 2.2, "hole_mass_mₑ": 5.4, "hole_masses_by_direction_mₑ": {"at 2° from [01−1]": 2.4, "at 20° from [1−1−1]": 9.9, "at 30° from the normal to the bc plane": 28}, "hole_density_of_states_mass_mₑ": 9.2, "effective_density_of_valence_states_at_300_K_per_cm3": 7e+20, "valence_top_at": "zone-boundary point k = (−0.5, 0.5, 0.5)", "distance_to_the_next_valence_band_of_its_spin_eV": 0.01, "distance_to_the_valence_top_of_the_other_spin_eV": 0.0}, "ground_state": {"method": "r²SCAN+rVV10", "program": "dft", "energy_above_hull_meV_per_atom": 107, "magnetic_order": "ferromagnetic", "kind_of_order_is_decided_in_this_method": false}, "notes_on_the_results": {"notes": ["The conduction band comes within 0.02 eV of its bottom at a point near k = (0.03, 0.36, −0.6) too.", "Electrons, whose edge lies at the zone-boundary point k = (0, 0.5, 0): 140 mₑ at 14° from c, 210 at 16° from [1−10] and 380 at 18° from the normal to the bc plane, with a harmonic mean of 210. Their band comes within 0.02 eV of that edge at a point near k = (0.03, 0.36, −0.6), where the gap counts as direct. Their density-of-states mass, that of one band with both spins which would hold as many carriers as all their valleys do, is 13.3 mₑ. At the edge's own wavevector, the next band of its spin lies 2.25 eV higher. Among the states within 0.1 eV of the edge, that vertical distance falls to about 2.19 eV. The other spin's edge lies about 2.20 eV higher.", "The valence band comes within 0.02 eV of its top at a point near k = (0.03, 0.36, −0.6) too.", "HSE06 puts the conduction bottom at zone-boundary point k = (0, 0.5, −0.5), so the electrons' masses may differ from these.", "HSE06 puts the valence top at zone-boundary point k = (0, 0.5, −0.5), so the holes' masses may differ from these.", "The gap of these bands, 0.52 eV, is well under HSE06's, 1.20, so their edges may be other states than the real ones, or have other shapes.", "The remaining notes are on the crystal's structure and ground state.", "The crystal's relaxation moved far from the starting structure.", "Started from a learned potential's guess instead, DFT relaxes the crystal into another form, with space group P1 and 28.12 Å³ per atom, which is 30 meV per atom lower, and which the energy above the hull doesn't count.", "The magnetic order is undecided, since the lowest states are too close to rank with confidence.", "Where a spin is spread over several atoms, as here, the gap in r²SCAN+rVV10 was typically about half of HSE06's in our tests."], "on_the_method": {"known_error": "We have no test on magnets or on bands as narrow as its electrons' and holes', whose masses depend strongly on the functional, and whose real carriers often hop as small polarons."}}, "run_times": {"this_property": ["r²SCAN+rVV10 single point with band energies, 6 runs (16 atoms, 100 k-points, spin-polarised): from 54 s (bands at 1 k-point) to 3.8 min (bands at 320 k-points) on 16 vCPUs (Intel Xeon), summing to 13 min.", "BoltzTraP2, band interpolation and Boltzmann transport (16 atoms, 15 bands, 594 irreducible k-points): 8 s on 4 vCPUs (AMD EPYC).", "Together these used 3.5 vCPU-hours."]}}